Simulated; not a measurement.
{"formula": "C13H16O4S", "space_group": "P2_1", "property": "spin–orbit splittings at the band edges", "method": {"name": "r²SCAN with spin–orbit coupling", "program": "dft", "known_error": "In our tests on 11 semiconductors with no atom heavier than tellurium, r²SCAN's split-off energies were typically 5% under the measured ones (in Carrier and Wei, arXiv:cond-mat/0403409), while its gaps are usually too narrow, and its spin splittings have had only one test against measurement (Sakano et al., arXiv:1205.3005)."}, "notes": ["The bands, and so the gap, were made self-consistent with spin–orbit coupling, with no atom moved.", "Coordinates of k are in the reciprocal axes of the conventional cell.", "The remaining notes are on the crystal's structure and ground state.", "In a crystal of molecules, the gap in r²SCAN+rVV10 was typically 35 to 45% narrower than by G₀W₀ in our tests."], "caution": "The crystal's structure or ground state is in some doubt; see the notes after the results.", "structure": {"cell": {"a": 8.356, "b": 7.584, "c": 9.959, "beta": 101.47}, "sites": [["C", "2a", 0.0231, 0, 0.2753], ["C", "2a", 0.061, 0.5961, 0.8278], ["C", "2a", 0.1142, 0.8426, 0.254], ["C", "2a", 0.1366, 0.6887, 0.3551], ["C", "2a", 0.2759, 0.8072, 0.3498], ["C", "2a", 0.2631, 0.2968, 0.5694], ["C", "2a", 0.3068, 0.2568, 0.0656], ["C", "2a", 0.3581, 0.7781, 0.8534], ["C", "2a", 0.401, 0.3106, 0.9726], ["C", "2a", 0.4508, 0.7229, 0.7592], ["C", "2a", 0.3807, 0.2132, 0.1994], ["C", "2a", 0.4304, 0.8222, 0.9872], ["C", "2a", 0.5037, 0.6229, 0.3609], ["H", "2a", 0.0295, 0.0438, 0.3804], ["H", "2a", 0.1108, 0.806, 0.1482], ["H", "2a", 0.0801, 0.6974, 0.4435], ["H", "2a", 0.1347, 0.561, 0.3066], ["H", "2a", 0.0714, 0.561, 0.935], ["H", "2a", 0.1752, 0.2485, 0.0341], ["H", "2a", 0.1755, 0.3341, 0.4776], ["H", "2a", 0.2013, 0.2174, 0.6358], ["H", "2a", 0.3137, 0.9007, 0.4327], ["H", "2a", 0.3437, 0.3456, 0.8687], ["H", "2a", 0.3929, 0.6953, 0.654], ["H", "2a", 0.3133, 0.4155, 0.6248], ["H", "2a", 0.4329, 0.523, 0.403], ["H", "2a", 0.3081, 0.1735, 0.2729], ["H", "2a", 0.3571, 0.8668, 0.0584], ["H", "2a", 0.5709, 0.5647, 0.2883], ["O", "2a", 0.1097, 0.8395, 0.6555], ["O", "2a", 0.0894, 0.9228, 0.8942], ["O", "2a", 0.3996, 0.7488, 0.2847], ["O", "2a", 0.3882, 0.196, 0.5273], ["S", "2a", 0.1445, 0.8006, 0.801]], "relaxed_in": "r²SCAN+rVV10", "starting_structure": "a measured one from the Crystallography Open Database"}, "values": {"r²SCAN_gap_without_the_coupling_eV": 3.9, "r²SCAN_gap_with_the_coupling_eV": 3.9, "valence_top_at": "Γ", "conduction_bottom_at": "zone-boundary point k = (0, 0, 0.5)", "valence_spin_splitting_meV": 0, "valence_spin_splitting_coefficient_α_eV_Å": "under 0.05", "conduction_spin_splitting_meV": 0, "conduction_spin_splitting_coefficient_α_eV_Å": "under 0.05"}, "ground_state": {"method": "r²SCAN+rVV10", "program": "dft", "energy_above_hull_meV_per_atom": 256, "magnetic_order": "none"}, "notes_on_the_results": {"notes": ["Without the coupling, neither edge is a threefold level that lies clear of the other bands, so no split-off energy is given.", "Spins at the valence edge: the band's two branches lie within 1 meV of each other. Near Γ they have no splitting that is linear in k, or one with a coefficient under 0.05 eV Å. The fit gives about 0.005, which is too small to be resolved here.", "Spins at the conduction edge: the band's two branches lie within 1 meV of each other. Near the zone-boundary point k = (0, 0, 0.5) they have no splitting that is linear in k, or one with a coefficient under 0.05 eV Å.", "The remaining notes are on the crystal's structure and ground state.", "The crystal's relaxation moved far from the starting structure.", "Its volume ends 10% smaller and its cell's b ends 8% shorter than in the measured structure from which it began. The calculation leaves out thermal and zero-point expansion."]}, "run_times": {"this_property": ["r²SCAN single point, 2 runs (68 atoms): 13 s (18 k-points) and 17 s (60 k-points) on 16 vCPUs.", "r²SCAN single point with band energies, 3 runs (68 atoms, 18 k-points): from 30 s (bands at 22 k-points) to 38 s (bands at 68 k-points) on 16 vCPUs, summing to 1.7 min.", "r²SCAN+SOC single point with band energies (68 atoms, 18 k-points, with a search for the band edges over many further k-points): 6.6 min on 16 vCPUs (Intel Xeon).", "Together these used 2.3 vCPU-hours."]}}